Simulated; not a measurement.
{"material": "ZnO with Al on 8.33% of the cation sites and compensating vacancies on 4.17% of the cation sites, stress-free", "wanted": "its permittivity, stiffness and piezoelectric constants", "series": ["ZnO with 2n Al on cation sites and n cation vacancies, in a cell of 48 formula units, stress-free: the number n changes", "ZnO with 4 X on cation sites and 2 cation vacancies, in a cell of 48 formula units, stress-free: the element X changes"], "method": "Plane-wave PAW DFT in our DFT code, at 0 K, in a neutral periodic cell of 48 formula units, Zn42Al4O48, with a smooth cutoff centred at 570 eV (510 in HSE06). Structures were searched with the learned potential PET-MAD, and relaxed on the forces of r²SCAN+rVV10. The cations are in one fixed quasi-random arrangement. Vacancies and guest anions are on the lowest sites that a search of the stress-free phase found. The cell's a and c are relaxed, and it keeps its hexagonal shape. Values in r²SCAN, PBEsol, LDA and HSE06 are each relaxed again in that functional, on its own lattice. Gaps are between the last filled and the first empty level on four k-points that include Γ, after a search for lower electronic states. Optical permittivities and Born charges are by perturbation theory, on k-points that our DFT code refines. The ions' harmonic response, the stiffness and the Berry phases are by finite differences on a shifted 2×2×2 k-mesh, and in HSE06 on those four points.", "definitions": "Permittivities are relative and at fixed strain, stiffnesses are at fixed field, and piezoelectric constants are the proper ones. All are those of one domain, with no part from moving walls, hopping defects or a change of phase. Axis 3 is c, from a cation to the anion that it bonds along c, and the tensors are averaged about it. d33f = e33/C33 and e31f = e31 − e33·C13/C33 are a clamped film's, kt² = e33²/(e33² + ε₀·ε33·C33), and the sound speed is the longitudinal one at open circuit. The effective polar frequency is that at which one vibration with all the Born charges' strength would give the ions' part of the permittivity. The shifts are means along axis 3, for a field or a strain along it, and linearity is tested only there. Coordinations are Hoppe's effective ones.", "known_errors": ["Mean errors of r²SCAN+rVV10 against measurements at room temperature, with marks that were set beforehand: undoped wurtzites' stiffness, 5% on 15 values (mark 10%); undoped wurtzites' piezoelectric constants, 17% on 6 values (mark 20%); undoped wurtzites' static permittivity, 8% on 5 values (mark 15%); d33 in wurtzite alloys other than AlScN, 57% on 4 values (mark 30%), which misses; their gain in d33, 37% on 6 changes with doping (mark 50%); wurtzites' optical permittivity, 12% on 11 values (mark 10%) and 37% on 5 changes with doping (mark 50%), which misses.", "For ZnO and its alloys alone, the sizes were off by these amounts: static permittivity +12 to +18% (2 values); constants e +9 to +43% (3 values); constants d +71 to +122% (2 values); stiffness −19 to +14% (5 values); optical permittivity +13 to +20% (7 values).", "Most alloys' measured values are films' or resonators', and laboratories differ by up to about half, so that error may not all be the method's. Strained films, GaN's piezoelectric constants and hosts other than AlN, GaN and ZnO weren't checked against measurements.", "Against denser k-meshes, in three alloys, the semilocal permittivities, stiffnesses and e33 moved by 0.2% at most, and the shears' e by under 2%.", "In 8 polar cells VASP, along our DFT code's patterns of shifts, differed on average by 12.6% in the ions' part of ε33, 1.2% in e33 and 0.3% in C33.", "In 12 nitride alloys, the standard deviation between two or three quasi-random arrangements was 0 to 8% in e33, 1 to 12% in d33f and 0 to 5% in ε33."], "phases": {"wurtzite": {"static_permittivity_33": {"r²SCAN+rVV10": 9.46, "r²SCAN": 9.57, "PBEsol": 10.51, "LDA": 9.87, "HSE06": 9.17}, "static_permittivity_11": {"r²SCAN+rVV10": 8.42, "r²SCAN": 8.5, "PBEsol": 9.43, "LDA": 8.89, "HSE06": 7.99}, "optical_permittivity_33": {"r²SCAN+rVV10": 4.11, "r²SCAN": 4.07, "PBEsol": 4.77, "LDA": 4.63, "HSE06": 3.59}, "optical_permittivity_11": {"r²SCAN+rVV10": 4.04, "r²SCAN": 4.0, "PBEsol": 4.68, "LDA": 4.54, "HSE06": 3.54}, "e33_C_per_m2": {"r²SCAN+rVV10": 1.33, "r²SCAN": 1.26, "PBEsol": 1.24, "LDA": 1.3, "HSE06": 1.17}, "e31_C_per_m2": {"r²SCAN+rVV10": -0.63, "r²SCAN": -0.59, "PBEsol": -0.6, "LDA": -0.64, "HSE06": -0.53}, "e15_C_per_m2": {"r²SCAN+rVV10": -0.5, "r²SCAN": -0.47, "PBEsol": -0.47, "LDA": -0.51, "HSE06": -0.41}, "d33_pm_per_V": {"r²SCAN+rVV10": 13.3, "r²SCAN": 12.1, "PBEsol": 12.3, "LDA": 12.3, "HSE06": 10.5}, "d31_pm_per_V": {"r²SCAN+rVV10": -6.4, "r²SCAN": -5.8, "PBEsol": -6.0, "LDA": -6.0, "HSE06": -4.9}, "d15_pm_per_V": {"r²SCAN+rVV10": -13.6, "r²SCAN": -12.3, "PBEsol": -13.0, "LDA": -13.4, "HSE06": -9.7}, "d33f_pm_per_V": {"r²SCAN+rVV10": 6.66, "r²SCAN": 6.32, "PBEsol": 6.39, "LDA": 6.17, "HSE06": 5.92}, "e31f_C_per_m2": {"r²SCAN+rVV10": -1.31, "r²SCAN": -1.22, "PBEsol": -1.2, "LDA": -1.3, "HSE06": -1.07}, "thickness_coupling_kt2_percent": {"r²SCAN+rVV10": 9.5, "r²SCAN": 8.6, "PBEsol": 7.8, "LDA": 8.4, "HSE06": 7.9}, "C33_GPa": {"r²SCAN+rVV10": 199, "r²SCAN": 199, "PBEsol": 194, "LDA": 211, "HSE06": 198}, "C11_GPa": {"r²SCAN+rVV10": 195, "r²SCAN": 194, "PBEsol": 186, "LDA": 201, "HSE06": 198}, "C12_GPa": {"r²SCAN+rVV10": 117, "r²SCAN": 113, "PBEsol": 108, "LDA": 121, "HSE06": 107}, "C13_GPa": {"r²SCAN+rVV10": 103, "r²SCAN": 99, "PBEsol": 95, "LDA": 106, "HSE06": 92}, "C44_GPa": {"r²SCAN+rVV10": 37, "r²SCAN": 38, "PBEsol": 36, "LDA": 38, "HSE06": 43}, "sound_speed_along_c_km_per_s": {"r²SCAN+rVV10": 6.37, "r²SCAN": 6.36, "PBEsol": 6.24, "LDA": 6.42, "HSE06": 6.35}, "gap_eV": {"r²SCAN+rVV10": 1.22, "r²SCAN": 1.23, "PBEsol": 0.71, "LDA": 0.81, "HSE06": 2.42}, "lattice_constants_A": {"r²SCAN+rVV10": [3.215, 5.15], "r²SCAN": [3.225, 5.168], "PBEsol": [3.219, 5.171], "LDA": [3.179, 5.112], "HSE06": [3.239, 5.178]}, "what_explains_them_in_r²SCAN+rVV10": {"c_over_a": 1.602, "mean_u": 0.3813, "least_and_most_buckling_of_a_column_A": [0.45, 0.72], "volume_per_cation_site_A3": 23.05, "density_g_per_cm3": 5.436, "by_element": {"Zn": {"coordination": 4.0, "bond_A": 1.964, "bader_charge_e": 1.29, "born_charge_11_33_e": [2.06, 2.1], "shift_against_O_pm_per_MV_per_cm": 0.35, "shift_against_O_pm_per_percent_of_strain": 1.41}, "Al": {"coordination": 3.9, "bond_A": 1.777, "bader_charge_e": 2.56, "born_charge_11_33_e": [2.62, 2.76], "shift_against_O_pm_per_MV_per_cm": 0.25, "shift_against_O_pm_per_percent_of_strain": 0.61}, "O": {"coordination": 3.7, "bond_A": 1.938, "bader_charge_e": -1.35, "born_charge_11_33_e": [-2.02, -2.07]}}, "largest_shear_stress_that_the_held_shape_leaves_GPa": 0.3, "vacancies'_and_guest_anions'_sites": [{"what": "cation vacancy", "bonded_sites": ["O", "O", "O", "O"], "nearest_dopant_A": 3.2, "nearest_vacancy_A": 5.6}, {"what": "cation vacancy", "bonded_sites": ["O", "O", "O", "O"], "nearest_dopant_A": 3.2, "nearest_vacancy_A": 5.6}], "effective_polar_frequency_11_33_per_cm": [406, 376], "ions'_part_of_the_permittivity_33": {"linear": 5.34, "between fields of ±1 MV/cm": 5.34}, "with_the_ions_clamped": {"e33_C_per_m2": -0.61, "C33_GPa": 315}, "ions'_part_of_e33_C_per_m2": {"linear": 1.94, "between strains of ±0.5%": 1.94}}}}, "changes": {"from": "ZnO, stress-free", "the wurtzite phase's static permittivity along c": {"r²SCAN+rVV10": -0.06, "r²SCAN": -0.08, "PBEsol": -0.35, "LDA": -0.24, "HSE06": 0.13, "methods_agree_on_the_sign": "no"}, "the wurtzite phase's e33, in C/m²": {"r²SCAN+rVV10": 0.0, "r²SCAN": 0.0, "PBEsol": -0.01, "LDA": -0.02, "HSE06": 0.01, "methods_agree_on_the_sign": "too close to tell"}, "the wurtzite phase's d33 with its plane clamped, in pm/V": {"r²SCAN+rVV10": 0.71, "r²SCAN": 0.61, "PBEsol": 0.64, "LDA": 0.66, "HSE06": 0.62, "methods_agree_on_the_sign": "yes"}, "the wurtzite phase's thickness coupling kt², in %": {"r²SCAN+rVV10": 0.9, "r²SCAN": 0.8, "PBEsol": 0.9, "LDA": 0.9, "HSE06": 0.8, "methods_agree_on_the_sign": "yes"}, "the wurtzite phase's C33, in GPa": {"r²SCAN+rVV10": -24, "r²SCAN": -22, "PBEsol": -23, "LDA": -28, "HSE06": -21, "methods_agree_on_the_sign": "yes"}}, "r²SCAN+rVV10_structure_of_the_wurtzite_phase": {"cell_A": [[9.645, 0.0, 0.0], [0.0, 11.137, 0.0], [0.0, 0.0, 10.3]], "fractional_positions": {"Zn": "0.0006 0.9997 0.0010; 0.1687 0.2487 0.0024; 0.9986 0.1680 0.2506; 0.1703 0.4168 0.2533; 0.9985 0.0020 0.4976; 0.1709 0.2470 0.4997; 0.9996 0.1654 0.7501; 0.1645 0.4143 0.7507; 0.0005 0.4992 0.0039; 0.1689 0.7514 0.0035; 0.0010 0.6690 0.2533; 0.1699 0.9192 0.2525; 0.0018 0.5035 0.4988; 0.1709 0.7498 0.5027; 0.9990 0.6679 0.7542; 0.1682 0.9174 0.7491; 0.3353 0.0013 0.9994; 0.4995 0.2505 0.9906; 0.3411 0.1664 0.2557; 0.4997 0.4121 0.2588; 0.3375 0.1681 0.7415; 0.3324 0.5012 0.0029; 0.5003 0.7511 0.9959; 0.3392 0.6660 0.2615; 0.5014 0.9129 0.2565; 0.3358 0.6696 0.7476; 0.5011 0.9114 0.7406; 0.6647 0.0014 0.9962; 0.8324 0.2490 0.9983; 0.6635 0.1663 0.2537; 0.8326 0.4166 0.2536; 0.6590 0.0014 0.4966; 0.8275 0.2485 0.4992; 0.6634 0.1693 0.7401; 0.8336 0.4169 0.7493; 0.6654 0.4999 0.9992; 0.8324 0.7507 0.9989; 0.8295 0.9173 0.2514; 0.6619 0.5003 0.4978; 0.8261 0.7491 0.5004; 0.6626 0.6676 0.7474; 0.8315 0.9167 0.7478", "Al": "0.3346 0.0001 0.4974; 0.5002 0.4158 0.7460; 0.3360 0.4989 0.5011; 0.6681 0.6642 0.2517", "O": "0.9997 0.9976 0.1931; 0.1697 0.2504 0.1935; 0.0008 0.1690 0.4405; 0.1816 0.4199 0.4508; 0.0007 0.9987 0.6892; 0.1664 0.2499 0.6908; 0.0013 0.1666 0.9417; 0.1676 0.4169 0.9399; 0.0018 0.5003 0.1957; 0.1712 0.7506 0.1954; 0.0006 0.6706 0.4426; 0.1795 0.9200 0.4479; 0.0013 0.5012 0.6912; 0.1661 0.7488 0.6940; 0.0009 0.6669 0.9460; 0.1678 0.9171 0.9391; 0.3366 0.9981 0.1885; 0.5007 0.2537 0.1819; 0.3166 0.1461 0.4395; 0.4870 0.4342 0.4428; 0.3331 0.0012 0.6729; 0.4992 0.2644 0.7111; 0.3320 0.1661 0.9350; 0.4977 0.4232 0.9213; 0.3363 0.4999 0.1904; 0.5153 0.7405 0.1950; 0.3147 0.6448 0.4457; 0.4845 0.9309 0.4411; 0.3470 0.4908 0.6799; 0.4994 0.7467 0.6993; 0.3326 0.6657 0.9410; 0.4987 0.9167 0.9360; 0.6644 0.9976 0.1868; 0.8322 0.2528 0.1885; 0.6751 0.1619 0.4361; 0.8352 0.4183 0.4441; 0.6660 0.0012 0.6897; 0.8353 0.2516 0.6915; 0.6672 0.1676 0.9359; 0.8326 0.4184 0.9410; 0.6651 0.5114 0.1923; 0.8198 0.7423 0.1932; 0.6837 0.6562 0.4187; 0.8335 0.9153 0.4411; 0.6533 0.4924 0.6942; 0.8321 0.7472 0.6914; 0.6676 0.6654 0.9412; 0.8341 0.9164 0.9402"}}, "run_times": ["one phase's search with PET-MAD, and its r²SCAN+rVV10 relaxations in our DFT code, 2 runs (94 atoms): 386 to 1,162 s each on 8 vCPUs (Intel Xeon).", "r²SCAN+rVV10 relaxations and responses to fields and strains, for 1 phase, in our DFT code (94 atoms): 4,718 s on 16 vCPUs (Intel Xeon).", "the phases relaxed again in r²SCAN, in our DFT code, with steps from PET-MAD (94 atoms): 40 s on 8 vCPUs (Intel Xeon).", "r²SCAN relaxations and responses to fields and strains, for 1 phase, in our DFT code (94 atoms): 5,001 s on 16 vCPUs (Intel Xeon).", "the phases relaxed again in PBEsol, in our DFT code, with steps from PET-MAD (94 atoms): 81 s on 8 vCPUs (Intel Xeon).", "PBEsol relaxations and responses to fields and strains, for 1 phase, in our DFT code (94 atoms): 4,236 s on 16 vCPUs (Intel Xeon).", "the phases relaxed again in LDA, in our DFT code, with steps from PET-MAD (94 atoms): 37 s on 8 vCPUs (Intel Xeon).", "LDA relaxations and responses to fields and strains, for 1 phase, in our DFT code (94 atoms): 1,449 s on 16 vCPUs (AMD EPYC).", "HSE06 relaxations and responses to fields and strains, for 1 phase, in our DFT code (94 atoms): 9,885 s on 16 vCPUs (Intel Xeon)."]}